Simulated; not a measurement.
{"pair": "K–La", "atomic_numbers": [19, 57], "series": ["Short-range repulsion between K and another atom", "Short-range repulsion between La and another atom"], "about": "The energy of two neutral atoms as they're pushed together, over that of the separate atoms in the same method. It sets how an ion scatters and slows in plasma etching, sputtering and implantation. Each value is that of the lowest electronic state found with the nuclei at rest. A real collision can be too fast to stay in that state, and can eject electrons, and in a solid the neighbours change the last few eV.", "method": "All-electron calculations in PySCF, spin-unrestricted, with scalar relativity (spin-free X2C), Gaussian nuclei, density fitting and no spin–orbit coupling. The basis is Dyall's uncontracted all-electron triple-zeta one, to which we added even-tempered diffuse functions, and d and f functions in its gaps. It has no counterpoise correction. Of the functionals, r²SCAN is the main one, and only ωB97M-V has a term for dispersion.", "search": "At each distance r²SCAN searched the spins and the numbers of filled σ, π, δ and φ orbitals, in the like double-zeta basis, with real orbitals and the symmetry C2v. It moved one electron at a time, tried the neighbouring distances' configurations and orbitals, and tried opposite spins on the two atoms. The other methods ranked up to twelve of its configurations within 2 eV of its lowest, in that basis. Its own lowest few and each of theirs were then run in the triple-zeta basis, where each method gives its lowest. They all start from r²SCAN's orbitals, so they can miss a state that it puts higher or lacks, as where Hartree–Fock would part the two spins further, or slide into another of the same symmetry. No solution's stability was tested, so one may be a saddle point, and too high. For each free atom, up to eight within 2 eV were run in every method. A d-block atom was also run from every high-spin filling of its s and d orbitals, and of their hybrids. Under about 100 eV, Hartree–Fock then made a like search of its own for the pair, and gives the lower of its two results. MP2 and CCSD(T) weren't run on that search's states.", "correlated_methods": "CCSD(T) is unrestricted MP2 in the triple-zeta basis, plus the difference between CCSD(T) and MP2 in the double-zeta one, without its highest empty orbitals. For the pair it's the lowest over the configurations that are lowest in r²SCAN, ωB97M-V or MP2. A run with an amplitude over 0.6 has broken down, and isn't counted, for the pair or for an atom. CCSD(T) also needs the same Hartree–Fock determinant in both bases. So under 100 eV it isn't given where a jump in the difference between their MP2 correlation energies suggests otherwise, as at about 0.2% of points. MP2 and CCSD(T) correlate the outer 30 of the 76 electrons, and are given only at distances where a gap still lies between those and the rest. In MP2 tests of four heavy pairs that freeze shallow shells, that raised the repulsion by up to 4% at 20 to 110 eV, and by up to 16% at a few eV.", "formulas": "ZBL, Kr–C and Molière aren't calculations of this pair. They're the general screened Coulomb formulas that simulators of sputtering and implantation use, with the last two on Firsov's screening length, as in SDTrimSP's manual (Mutzke et al., report IPP 2019-02).", "numerical_checks": "A sample of 89 pairs was searched again, about twice as widely. Atoms with open d shells are the hardest to search, and there is one such atom in 39 of those pairs, and two in 14. Of the sample's 1845 distances, the second search was over 0.05 eV lower at 5 (at worst by 0.08 eV, for Mg–La at 2.2 Å, or 4% of its energy of 2.11 eV), and the first at 4 (at worst by 0.12 eV, for Br–Zr at 2 Å, or 7.1% of its energy of -1.67 eV). At 24 test geometries of 12 pairs, a much finer grid, exact integrals on the same density, and dropping fewer nearly dependent functions each moved r²SCAN's repulsion by at most 0.004 eV, and at most 0.7%.", "lab_check": "This sort of pair hasn't been checked against measurements, which we have only for pairs of noble gases. Pairs of noble gases missed our check against 26 curves of 14 pairs, which were fitted to the scattering of fast beams between 1954 and 1974, and mostly come from one review (Leonas, Sov. Phys. Usp. 15, 266 (1973)). At the middles of those curves, from 0.4 to 78 eV, r²SCAN's closest approach is off by a mean 5.4% (the mark was 5%, the signed mean is +3.7% and the worst 13%), CCSD(T)'s by 5.4% and the ZBL formula's by 9.7%. In its changes between pairs, of a mean 0.61 Å, r²SCAN is off by 21% (the mark was a third), with the right sign in 219 of the 222 over 0.1 Å.", "doubts": ["CCSD(T) puts the free La atom's configuration that is lowest in r²SCAN 0.5 eV over another. So the two methods' curves end in unlike atoms, and r²SCAN's last few eV are less sure, as are the formulas' errors against them.", "Some of these results are doubtful; see the notes after them."], "free_atoms_in_r²SCAN": {"K": {"spin": 1, "highest_filled_level_eV": -2.59}, "La": {"spin": 3, "highest_filled_level_eV": -2.94, "spin_in_other_methods": {"LDA": 1, "PBE0": 1, "ωB97M-V": 1, "MP2": 1, "CCSD(T)": 1}}}, "energies_eV": [{"distance_Å": 0.25, "r²SCAN": 10888.3, "LDA": 10863.1, "PBE0": 10884.5, "ωB97M-V": 10889.9, "Hartree–Fock": 10909.7, "ZBL": 11032.5, "Kr–C": 10620.2, "Molière": 10691.0}, {"distance_Å": 0.3, "r²SCAN": 7017.3, "LDA": 6997.7, "PBE0": 7014.7, "ωB97M-V": 7019.0, "Hartree–Fock": 7034.7, "ZBL": 7130.1, "Kr–C": 6889.3, "Molière": 7201.2}, {"distance_Å": 0.35, "r²SCAN": 4732.6, "LDA": 4716.2, "PBE0": 4731.2, "ωB97M-V": 4735.0, "Hartree–Fock": 4749.5, "ZBL": 4811.6, "Kr–C": 4655.5, "Molière": 5074.7}, {"distance_Å": 0.4, "r²SCAN": 3330.7, "LDA": 3315.5, "PBE0": 3330.1, "ωB97M-V": 3333.3, "Hartree–Fock": 3349.4, "MP2": 3342.8, "CCSD(T)": 3343.4, "ZBL": 3358.5, "Kr–C": 3246.1, "Molière": 3690.9}, {"distance_Å": 0.45, "r²SCAN": 2429.3, "LDA": 2416.0, "PBE0": 2428.9, "ωB97M-V": 2431.6, "Hartree–Fock": 2446.8, "MP2": 2440.0, "CCSD(T)": 2440.9, "ZBL": 2408.6, "Kr–C": 2321.2, "Molière": 2745.9}, {"distance_Å": 0.5, "r²SCAN": 1807.7, "LDA": 1795.7, "PBE0": 1807.6, "ωB97M-V": 1810.0, "Hartree–Fock": 1824.6, "MP2": 1817.9, "CCSD(T)": 1818.8, "ZBL": 1766.1, "Kr–C": 1694.9, "Molière": 2077.3}, {"distance_Å": 0.6, "r²SCAN": 1019.7, "LDA": 1010.2, "PBE0": 1019.7, "ωB97M-V": 1021.7, "Hartree–Fock": 1034.4, "MP2": 1027.6, "CCSD(T)": 1028.6, "ZBL": 1000.2, "Kr–C": 950.4, "Molière": 1231.5}, {"distance_Å": 0.7, "r²SCAN": 610.6, "LDA": 603.5, "PBE0": 611.1, "ωB97M-V": 612.7, "Hartree–Fock": 624.8, "MP2": 617.2, "CCSD(T)": 618.6, "ZBL": 596.9, "Kr–C": 561.6, "Molière": 754.1}, {"distance_Å": 0.8, "r²SCAN": 391.4, "LDA": 385.2, "PBE0": 392.3, "ωB97M-V": 393.6, "Hartree–Fock": 405.9, "MP2": 397.2, "CCSD(T)": 398.9, "ZBL": 370.3, "Kr–C": 345.0, "Molière": 472.1}, {"distance_Å": 0.9, "r²SCAN": 263.0, "LDA": 257.7, "PBE0": 264.0, "ωB97M-V": 265.0, "Hartree–Fock": 277.1, "MP2": 267.8, "CCSD(T)": 269.7, "ZBL": 236.7, "Kr–C": 218.2, "Molière": 300.4}, {"distance_Å": 1.0, "r²SCAN": 180.4, "LDA": 175.7, "PBE0": 181.3, "ωB97M-V": 182.2, "Hartree–Fock": 192.9, "MP2": 184.5, "CCSD(T)": 186.2, "ZBL": 155.2, "Kr–C": 141.1, "Molière": 193.6}, {"distance_Å": 1.1, "r²SCAN": 122.9, "LDA": 118.8, "PBE0": 123.6, "ωB97M-V": 124.4, "Hartree–Fock": 133.8, "MP2": 126.1, "CCSD(T)": 127.2, "ZBL": 103.9, "Kr–C": 92.78, "Molière": 126.0}, {"distance_Å": 1.2, "r²SCAN": 83.89, "LDA": 80.55, "PBE0": 84.5, "ωB97M-V": 85.19, "Hartree–Fock": 93.01, "MP2": 86.91, "CCSD(T)": 87.85, "ZBL": 70.85, "Kr–C": 61.8, "Molière": 82.72}, {"distance_Å": 1.3, "r²SCAN": 59.11, "LDA": 56.24, "PBE0": 59.63, "ωB97M-V": 60.34, "Hartree–Fock": 66.94, "MP2": 61.71, "CCSD(T)": 62.58, "ZBL": 49.16, "Kr–C": 41.59, "Molière": 54.68}, {"distance_Å": 1.4, "r²SCAN": 42.06, "LDA": 39.61, "PBE0": 42.52, "ωB97M-V": 43.24, "Hartree–Fock": 48.95, "MP2": 44.1, "CCSD(T)": 44.94, "ZBL": 34.64, "Kr–C": 28.21, "Molière": 36.36}, {"distance_Å": 1.5, "r²SCAN": 30.23, "LDA": 27.92, "PBE0": 30.63, "ωB97M-V": 31.09, "Hartree–Fock": 36.37, "MP2": 31.89, "CCSD(T)": 32.59, "ZBL": 24.76, "Kr–C": 19.27, "Molière": 24.3}, {"distance_Å": 1.6, "r²SCAN": 21.84, "LDA": 19.75, "PBE0": 22.11, "ωB97M-V": 22.56, "Hartree–Fock": 27.27, "MP2": 23.24, "CCSD(T)": 23.81, "ZBL": 17.94, "Kr–C": 13.23, "Molière": 16.31}, {"distance_Å": 1.8, "r²SCAN": 11.46, "LDA": 9.788, "PBE0": 11.59, "ωB97M-V": 11.92, "Hartree–Fock": 15.38, "MP2": 12.42, "CCSD(T)": 12.8, "ZBL": 9.742, "Kr–C": 6.318, "Molière": 7.436}, {"distance_Å": 2.0, "r²SCAN": 5.836, "LDA": 4.501, "PBE0": 5.803, "ωB97M-V": 6.001, "Hartree–Fock": 8.62, "MP2": 6.409, "CCSD(T)": 6.642, "ZBL": 5.503, "Kr–C": 3.059, "Molière": 3.432}, {"distance_Å": 2.2, "r²SCAN": 2.813, "LDA": 1.819, "PBE0": 2.786, "ωB97M-V": 2.876, "Hartree–Fock": 4.874, "MP2": 3.245, "CCSD(T)": 3.345, "ZBL": 3.208, "Kr–C": 1.497, "Molière": 1.6}, {"distance_Å": 2.4, "r²SCAN": 1.268, "LDA": 0.533, "PBE0": 1.27, "ωB97M-V": 1.299, "Hartree–Fock": 2.849, "MP2": 1.785, "CCSD(T)": 1.641, "ZBL": 1.917, "Kr–C": 0.739, "Molière": 0.752}, {"distance_Å": 2.6, "r²SCAN": 0.469, "LDA": -0.075, "PBE0": 0.496, "ωB97M-V": 0.505, "Hartree–Fock": 1.72, "MP2": 1.015, "CCSD(T)": 0.757, "ZBL": 1.167, "Kr–C": 0.367, "Molière": 0.356}, {"distance_Å": 2.8, "r²SCAN": 0.021, "LDA": -0.392, "PBE0": 0.058, "ωB97M-V": 0.076, "Hartree–Fock": 1.058, "MP2": 0.562, "CCSD(T)": 0.262, "ZBL": 0.721, "Kr–C": 0.184, "Molière": 0.17}, {"distance_Å": 3.0, "r²SCAN": -0.247, "LDA": -0.578, "PBE0": -0.216, "ωB97M-V": -0.18, "Hartree–Fock": 0.645, "MP2": 0.28, "CCSD(T)": -0.038, "ZBL": 0.451, "Kr–C": 0.092, "Molière": 0.081}], "closest_approach": {"about": "The turning point of a head-on collision with that energy in the centre-of-mass frame, by interpolating each method's energies.", "values": [{"energy_eV": 1, "distance_Å": {"r²SCAN": 2.454, "LDA": 2.309, "PBE0": 2.457, "ωB97M-V": 2.461, "Hartree–Fock": 2.823, "MP2": 2.605, "CCSD(T)": 2.533, "ZBL": 2.664, "Kr–C": 2.314, "Molière": 2.324}, "formulas'_errors_in_%_of_r²SCAN's_distance": {"ZBL": 8.5, "Kr–C": -5.7, "Molière": -5.3}, "of_the_methods_but_Hartree–Fock": {"spread_in_%_of_r²SCAN's_distance": 12.1, "against_ZBL": "all stop the atoms closer together"}}, {"energy_eV": 3, "distance_Å": {"r²SCAN": 2.183, "LDA": 2.094, "PBE0": 2.18, "ωB97M-V": 2.189, "Hartree–Fock": 2.38, "MP2": 2.225, "CCSD(T)": 2.231, "ZBL": 2.226, "Kr–C": 2.005, "Molière": 2.035}, "formulas'_errors_in_%_of_r²SCAN's_distance": {"ZBL": 2.0, "Kr–C": -8.1, "Molière": -6.8}, "of_the_methods_but_Hartree–Fock": {"spread_in_%_of_r²SCAN's_distance": 6.3, "against_ZBL": "they disagree on the sign"}}, {"energy_eV": 10, "distance_Å": {"r²SCAN": 1.841, "LDA": 1.794, "PBE0": 1.844, "ωB97M-V": 1.853, "Hartree–Fock": 1.948, "MP2": 1.867, "CCSD(T)": 1.877, "ZBL": 1.791, "Kr–C": 1.675, "Molière": 1.724}, "formulas'_errors_in_%_of_r²SCAN's_distance": {"ZBL": -2.7, "Kr–C": -9.0, "Molière": -6.4}, "of_the_methods_but_Hartree–Fock": {"spread_in_%_of_r²SCAN's_distance": 4.5, "against_ZBL": "all stop the atoms farther apart"}}, {"energy_eV": 30, "distance_Å": {"r²SCAN": 1.502, "LDA": 1.479, "PBE0": 1.506, "ωB97M-V": 1.511, "Hartree–Fock": 1.567, "MP2": 1.519, "CCSD(T)": 1.526, "ZBL": 1.442, "Kr–C": 1.384, "Molière": 1.448}, "formulas'_errors_in_%_of_r²SCAN's_distance": {"ZBL": -4.0, "Kr–C": -7.9, "Molière": -3.6}, "of_the_methods_but_Hartree–Fock": {"spread_in_%_of_r²SCAN's_distance": 3.1, "against_ZBL": "all stop the atoms farther apart"}}, {"energy_eV": 100, "distance_Å": {"r²SCAN": 1.153, "LDA": 1.144, "PBE0": 1.155, "ωB97M-V": 1.157, "Hartree–Fock": 1.179, "MP2": 1.162, "CCSD(T)": 1.164, "ZBL": 1.11, "Kr–C": 1.082, "Molière": 1.155}, "formulas'_errors_in_%_of_r²SCAN's_distance": {"ZBL": -3.8, "Kr–C": -6.2, "Molière": 0.1}, "of_the_methods_but_Hartree–Fock": {"spread_in_%_of_r²SCAN's_distance": 1.8, "against_ZBL": "all stop the atoms farther apart"}}, {"energy_eV": 300, "distance_Å": {"r²SCAN": 0.866, "LDA": 0.861, "PBE0": 0.867, "ωB97M-V": 0.868, "Hartree–Fock": 0.879, "MP2": 0.87, "CCSD(T)": 0.872, "ZBL": 0.846, "Kr–C": 0.83, "Molière": 0.9}, "formulas'_errors_in_%_of_r²SCAN's_distance": {"ZBL": -2.3, "Kr–C": -4.2, "Molière": 4.0}, "of_the_methods_but_Hartree–Fock": {"spread_in_%_of_r²SCAN's_distance": 1.2, "against_ZBL": "all stop the atoms farther apart"}}, {"energy_eV": 1000, "distance_Å": {"r²SCAN": 0.604, "LDA": 0.602, "PBE0": 0.604, "ωB97M-V": 0.604, "Hartree–Fock": 0.606, "MP2": 0.605, "CCSD(T)": 0.605, "ZBL": 0.6, "Kr–C": 0.591, "Molière": 0.642}, "formulas'_errors_in_%_of_r²SCAN's_distance": {"ZBL": -0.6, "Kr–C": -2.1, "Molière": 6.3}, "of_the_methods_but_Hartree–Fock": {"spread_in_%_of_r²SCAN's_distance": 0.6, "against_ZBL": "all stop the atoms farther apart"}}, {"energy_eV": 3000, "distance_Å": {"r²SCAN": 0.4161, "LDA": 0.4153, "PBE0": 0.416, "ωB97M-V": 0.4162, "Hartree–Fock": 0.417, "MP2": 0.4168, "CCSD(T)": 0.4168, "ZBL": 0.4166, "Kr–C": 0.4115, "Molière": 0.4347}, "formulas'_errors_in_%_of_r²SCAN's_distance": {"ZBL": 0.1, "Kr–C": -1.1, "Molière": 4.5}, "of_the_methods_but_Hartree–Fock": {"spread_in_%_of_r²SCAN's_distance": 0.4, "against_ZBL": "they disagree on the sign"}}]}, "momentum_transfer_cross_section": {"about": "The classical scattering integral of 1 − cos θ over the impact area, at that energy in the centre-of-mass frame, by our own quadrature. A calculated curve counts only where it's positive, so the pair's attraction is left out. The nuclear stopping is the energy that the moving atom loses to one at rest, integrated over the impact area, and so is that area times half its loss in a head-on collision. It's for the elements' mean masses, and leaves out electronic stopping.", "values": [{"energy_eV": 100, "area_Å²": {"r²SCAN": 4.94, "LDA": 4.85, "PBE0": 4.96, "ωB97M-V": 4.99, "MP2": 5.02, "CCSD(T)": 5.06, "ZBL": 4.54, "Kr–C": 4.29, "Molière": 4.81}, "formulas'_errors_in_%_of_r²SCAN's_area": {"ZBL": -8.2, "Kr–C": -13.2, "Molière": -2.6}, "nuclear_stopping": {"K on La": {"energy_in_the_laboratory_eV": 128, "eV_Å²": {"r²SCAN": 217.0, "ZBL": 199.0}}, "La on K": {"energy_in_the_laboratory_eV": 455, "eV_Å²": {"r²SCAN": 771.0, "ZBL": 708.0}}}}, {"energy_eV": 300, "area_Å²": {"r²SCAN": 2.91, "LDA": 2.87, "PBE0": 2.92, "ωB97M-V": 2.92, "MP2": 2.94, "CCSD(T)": 2.96, "ZBL": 2.71, "Kr–C": 2.6, "Molière": 3.03}, "formulas'_errors_in_%_of_r²SCAN's_area": {"ZBL": -6.8, "Kr–C": -10.5, "Molière": 4.1}, "nuclear_stopping": {"K on La": {"energy_in_the_laboratory_eV": 384, "eV_Å²": {"r²SCAN": 383.0, "ZBL": 357.0}}, "La on K": {"energy_in_the_laboratory_eV": 1366, "eV_Å²": {"r²SCAN": 1360.0, "ZBL": 1270.0}}}}, {"energy_eV": 1000, "area_Å²": {"r²SCAN": 1.45, "LDA": 1.44, "PBE0": 1.45, "ωB97M-V": 1.45, "MP2": 1.46, "CCSD(T)": 1.46, "ZBL": 1.42, "Kr–C": 1.37, "Molière": 1.63}, "formulas'_errors_in_%_of_r²SCAN's_area": {"ZBL": -1.9, "Kr–C": -5.1, "Molière": 12.7}, "nuclear_stopping": {"K on La": {"energy_in_the_laboratory_eV": 1281, "eV_Å²": {"r²SCAN": 635.0, "ZBL": 623.0}}, "La on K": {"energy_in_the_laboratory_eV": 4553, "eV_Å²": {"r²SCAN": 2260.0, "ZBL": 2210.0}}}}, {"energy_eV": 3000, "area_Å²": {"r²SCAN": 0.722, "LDA": 0.719, "PBE0": 0.722, "ωB97M-V": 0.723, "MP2": 0.725, "CCSD(T)": 0.725, "ZBL": 0.715, "Kr–C": 0.697, "Molière": 0.804}, "formulas'_errors_in_%_of_r²SCAN's_area": {"ZBL": -0.9, "Kr–C": -3.5, "Molière": 11.4}, "nuclear_stopping": {"K on La": {"energy_in_the_laboratory_eV": 3844, "eV_Å²": {"r²SCAN": 952.0, "ZBL": 943.0}}, "La on K": {"energy_in_the_laboratory_eV": 13658, "eV_Å²": {"r²SCAN": 3380.0, "ZBL": 3350.0}}}}]}, "electronic_states": {"about": "In r²SCAN. The screening is the energy as a share of the bare nuclei's repulsion. The spin is the excess of electrons with one spin over those with the other, or 2S. Where S² is well over S(S + 1), the determinant mixes several spin states, and its spin needn't be the true ground state's. Other methods' spins are given where their lowest configuration's differs. A dipole is positive if the second atom's end is. The next configuration's energy is over the lowest's, and is given only where one that was run lies within 1 eV. It has to differ in its numbers of σ, π, δ or φ electrons, or of doubly filled orbitals.", "values": [{"distance_Å": 0.25, "screening": 0.175, "electrons": "28 σ, 32 π, 12 δ, 4 φ", "spin": 0, "S²": 0.0, "highest_filled_level_eV": -5.63, "dipole_D": 1.28, "next_configuration_eV": 0.94, "starts_tried": 11}, {"distance_Å": 0.3, "screening": 0.135, "electrons": "29 σ, 32 π, 12 δ, 3 φ", "spin": 2, "S²": 2.01, "highest_filled_level_eV": -4.8, "dipole_D": 0.79, "spin_in_other_methods": {"Hartree–Fock": 0}, "starts_tried": 19}, {"distance_Å": 0.35, "screening": 0.106, "electrons": "30 σ, 32 π, 12 δ, 2 φ", "spin": 2, "S²": 3.01, "highest_filled_level_eV": -4.45, "dipole_D": -0.52, "spin_in_other_methods": {"LDA": 4, "PBE0": 4, "ωB97M-V": 4, "Hartree–Fock": 4}, "starts_tried": 26}, {"distance_Å": 0.4, "screening": 0.0854, "electrons": "30 σ, 32 π, 12 δ, 2 φ", "spin": 0, "S²": 1.0, "highest_filled_level_eV": -3.59, "dipole_D": -3.8, "spin_in_other_methods": {"LDA": 2, "PBE0": 2, "ωB97M-V": 2, "Hartree–Fock": 2, "CCSD(T)": 2}, "starts_tried": 25}, {"distance_Å": 0.45, "screening": 0.0701, "electrons": "31 σ, 32 π, 12 δ, 1 φ", "spin": 2, "S²": 2.0, "highest_filled_level_eV": -3.76, "dipole_D": -1.33, "spin_in_other_methods": {"Hartree–Fock": 0}, "next_configuration_eV": 0.79, "starts_tried": 21}, {"distance_Å": 0.5, "screening": 0.058, "electrons": "31 σ, 32 π, 12 δ, 1 φ", "spin": 2, "S²": 2.0, "highest_filled_level_eV": -2.1, "dipole_D": -1.08, "next_configuration_eV": 0.47, "starts_tried": 20}, {"distance_Å": 0.6, "screening": 0.0392, "electrons": "31 σ, 33 π, 12 δ", "spin": 2, "S²": 2.01, "highest_filled_level_eV": -2.75, "dipole_D": -1.06, "next_configuration_eV": 0.28, "starts_tried": 21}, {"distance_Å": 0.7, "screening": 0.0274, "electrons": "30 σ, 34 π, 12 δ", "spin": 2, "S²": 2.0, "highest_filled_level_eV": -4.08, "dipole_D": -1.15, "starts_tried": 14}, {"distance_Å": 0.8, "screening": 0.0201, "electrons": "30 σ, 34 π, 12 δ", "spin": 2, "S²": 2.01, "highest_filled_level_eV": -3.94, "dipole_D": 0.5, "starts_tried": 16}, {"distance_Å": 0.9, "screening": 0.0152, "electrons": "30 σ, 34 π, 12 δ", "spin": 2, "S²": 2.01, "highest_filled_level_eV": -3.57, "dipole_D": 1.76, "starts_tried": 19}, {"distance_Å": 1.0, "screening": 0.0116, "electrons": "30 σ, 34 π, 12 δ", "spin": 2, "S²": 2.01, "highest_filled_level_eV": -2.69, "dipole_D": 2.86, "spin_in_other_methods": {"Hartree–Fock": 4}, "next_configuration_eV": 0.33, "starts_tried": 22}, {"distance_Å": 1.1, "screening": 0.00867, "electrons": "32 σ, 34 π, 10 δ", "spin": 4, "S²": 6.03, "highest_filled_level_eV": -2.88, "dipole_D": 3.54, "next_configuration_eV": 0.04, "starts_tried": 23}, {"distance_Å": 1.2, "screening": 0.00645, "electrons": "32 σ, 34 π, 10 δ", "spin": 4, "S²": 6.05, "highest_filled_level_eV": -3.34, "dipole_D": 2.54, "next_configuration_eV": 0.82, "starts_tried": 26}, {"distance_Å": 1.3, "screening": 0.00493, "electrons": "33 σ, 33 π, 10 δ", "spin": 4, "S²": 6.01, "highest_filled_level_eV": -3.12, "dipole_D": 0.02, "next_configuration_eV": 0.03, "starts_tried": 29}, {"distance_Å": 1.4, "screening": 0.00378, "electrons": "33 σ, 33 π, 10 δ", "spin": 4, "S²": 6.01, "highest_filled_level_eV": -2.81, "dipole_D": 0.59, "spin_in_other_methods": {"LDA": 2, "ωB97M-V": 2, "MP2": 2, "CCSD(T)": 2}, "next_configuration_eV": 0.12, "starts_tried": 25}, {"distance_Å": 1.5, "screening": 0.00291, "electrons": "34 σ, 32 π, 10 δ", "spin": 0, "S²": 1.01, "highest_filled_level_eV": -2.58, "dipole_D": 0.34, "spin_in_other_methods": {"LDA": 2, "PBE0": 2, "ωB97M-V": 2, "Hartree–Fock": "4, though it failed on another state, which may be lower", "MP2": "2, though it failed on another state, which may be lower", "CCSD(T)": "2, though it failed on another state, which may be lower"}, "next_configuration_eV": 0.02, "starts_tried": 26}, {"distance_Å": 1.6, "screening": 0.00224, "electrons": "34 σ, 33 π, 9 δ", "spin": 2, "S²": 2.26, "highest_filled_level_eV": -2.7, "dipole_D": 0.34, "next_configuration_eV": 0.08, "starts_tried": 20}, {"distance_Å": 1.8, "screening": 0.00132, "electrons": "34 σ, 33 π, 9 δ", "spin": 2, "S²": 2.2, "highest_filled_level_eV": -2.59, "dipole_D": -0.53, "next_configuration_eV": 0.1, "starts_tried": 20}, {"distance_Å": 2.0, "screening": 0.000748, "electrons": "34 σ, 34 π, 8 δ", "spin": 2, "S²": 2.03, "highest_filled_level_eV": -2.8, "dipole_D": -1.94, "next_configuration_eV": 0.14, "starts_tried": 21}, {"distance_Å": 2.2, "screening": 0.000397, "electrons": "34 σ, 34 π, 8 δ", "spin": 2, "S²": 2.04, "highest_filled_level_eV": -2.89, "dipole_D": -2.35, "next_configuration_eV": 0.12, "starts_tried": 22}, {"distance_Å": 2.4, "screening": 0.000195, "electrons": "34 σ, 34 π, 8 δ", "spin": 2, "S²": 2.07, "highest_filled_level_eV": -2.85, "dipole_D": -2.96, "next_configuration_eV": 0.07, "starts_tried": 21}, {"distance_Å": 2.6, "screening": 7.82e-05, "electrons": "34 σ, 34 π, 8 δ", "spin": 2, "S²": 2.14, "highest_filled_level_eV": -2.83, "dipole_D": -3.57, "next_configuration_eV": 0.07, "starts_tried": 21}, {"distance_Å": 2.8, "screening": 3.71e-06, "electrons": "34 σ, 34 π, 8 δ", "spin": 2, "S²": 2.22, "highest_filled_level_eV": -2.8, "dipole_D": -4.08, "next_configuration_eV": 0.11, "starts_tried": 21}, {"distance_Å": 3.0, "screening": -4.75e-05, "electrons": "34 σ, 34 π, 8 δ", "spin": 2, "S²": 2.27, "highest_filled_level_eV": -2.76, "dipole_D": -4.47, "next_configuration_eV": 0.17, "starts_tried": 20}]}, "convergence_with_the_basis": [{"distance_Å": 0.4, "r²SCAN_eV": {"double_zeta": 3381.2, "triple_zeta": 3330.7, "quadruple_zeta": 3319.4}, "triple_over_quadruple_in_%": 0.3}, {"distance_Å": 0.9, "r²SCAN_eV": {"double_zeta": 272.8, "triple_zeta": 263.0, "quadruple_zeta": 261.7}, "triple_over_quadruple_in_%": 0.5}, {"distance_Å": 1.5, "r²SCAN_eV": {"double_zeta": 31.03, "triple_zeta": 30.23, "quadruple_zeta": 29.92}, "triple_over_quadruple_in_%": 1.0}, {"distance_Å": 2.2, "r²SCAN_eV": {"double_zeta": 2.892, "triple_zeta": 2.813, "quadruple_zeta": 2.785}, "triple_over_quadruple_in_%": 1.0}], "against_VASP": {"about": "How close VASP's PAW files can come. These are other runs than those above: r²SCAN without spin and with Fermi smearing of 0.3 eV, for the pair and its atoms, so that both codes treat spin and occupations alike. The values are free energies. VASP had its PBE-made files, a cubic box of 11 Å and the stated cutoff. Its error is against PySCF with all electrons, and includes those of its frozen cores, its overlapping spheres, its cutoff and its box, and that of PySCF's basis. The box's reached 3.5% in tests with Cs, at 3 eV. VASP's error is given as a percentage only where the all-electron repulsion is over 3 eV. A null is a run that didn't converge or finish, as VASP's may not where its spheres overlap far.", "values": [{"distance_Å": 0.9, "all_electrons_eV": 263.5, "VASP_eV": {"K_pv and La_s at 400 eV": 260.1, "K_sv and La at 400 eV": 151.5, "K_sv_GW and La_GW at 900 eV": 249.0}, "error_in_%": {"K_pv and La_s at 400 eV": -1.3, "K_sv and La at 400 eV": -42.5, "K_sv_GW and La_GW at 900 eV": -5.5}}, {"distance_Å": 1.0, "all_electrons_eV": 180.7, "VASP_eV": {"K_pv and La_s at 400 eV": 192.1, "K_sv and La at 400 eV": 93.33, "K_sv_GW and La_GW at 900 eV": 173.5}, "error_in_%": {"K_pv and La_s at 400 eV": 6.3, "K_sv and La at 400 eV": -48.4, "K_sv_GW and La_GW at 900 eV": -4.0}}, {"distance_Å": 1.1, "all_electrons_eV": 123.4, "VASP_eV": {"K_pv and La_s at 400 eV": 142.7, "K_sv and La at 400 eV": 68.29, "K_sv_GW and La_GW at 900 eV": 121.6}, "error_in_%": {"K_pv and La_s at 400 eV": 15.7, "K_sv and La at 400 eV": -44.6, "K_sv_GW and La_GW at 900 eV": -1.4}}, {"distance_Å": 1.2, "all_electrons_eV": 84.56, "VASP_eV": {"K_pv and La_s at 400 eV": 106.2, "K_sv and La at 400 eV": 61.21, "K_sv_GW and La_GW at 900 eV": 86.08}, "error_in_%": {"K_pv and La_s at 400 eV": 25.6, "K_sv and La at 400 eV": -27.6, "K_sv_GW and La_GW at 900 eV": 1.8}}, {"distance_Å": 1.3, "all_electrons_eV": 59.51, "VASP_eV": {"K_pv and La_s at 400 eV": 78.43, "K_sv and La at 400 eV": 55.06, "K_sv_GW and La_GW at 900 eV": 61.1}, "error_in_%": {"K_pv and La_s at 400 eV": 31.8, "K_sv and La at 400 eV": -7.5, "K_sv_GW and La_GW at 900 eV": 2.7}}, {"distance_Å": 1.4, "all_electrons_eV": 42.25, "VASP_eV": {"K_pv and La_s at 400 eV": 57.24, "K_sv and La at 400 eV": 43.4, "K_sv_GW and La_GW at 900 eV": 43.35}, "error_in_%": {"K_pv and La_s at 400 eV": 35.5, "K_sv and La at 400 eV": 2.7, "K_sv_GW and La_GW at 900 eV": 2.6}}, {"distance_Å": 1.5, "all_electrons_eV": 30.19, "VASP_eV": {"K_pv and La_s at 400 eV": 41.31, "K_sv and La at 400 eV": 32.05, "K_sv_GW and La_GW at 900 eV": 30.83}, "error_in_%": {"K_pv and La_s at 400 eV": 36.8, "K_sv and La at 400 eV": 6.1, "K_sv_GW and La_GW at 900 eV": 2.1}}, {"distance_Å": 1.6, "all_electrons_eV": 21.78, "VASP_eV": {"K_pv and La_s at 400 eV": 29.53, "K_sv and La at 400 eV": 23.23, "K_sv_GW and La_GW at 900 eV": 22.06}, "error_in_%": {"K_pv and La_s at 400 eV": 35.6, "K_sv and La at 400 eV": 6.6, "K_sv_GW and La_GW at 900 eV": 1.3}}, {"distance_Å": 1.8, "all_electrons_eV": 11.46, "VASP_eV": {"K_pv and La_s at 400 eV": 14.68, "K_sv and La at 400 eV": 12.06, "K_sv_GW and La_GW at 900 eV": 11.43}, "error_in_%": {"K_pv and La_s at 400 eV": 28.2, "K_sv and La at 400 eV": 5.2, "K_sv_GW and La_GW at 900 eV": -0.2}}, {"distance_Å": 2.0, "all_electrons_eV": 5.99, "VASP_eV": {"K_pv and La_s at 400 eV": 7.185, "K_sv and La at 400 eV": 6.24, "K_sv_GW and La_GW at 900 eV": 5.962}, "error_in_%": {"K_pv and La_s at 400 eV": 19.9, "K_sv and La at 400 eV": 4.2, "K_sv_GW and La_GW at 900 eV": -0.5}}, {"distance_Å": 2.2, "all_electrons_eV": 3.099, "VASP_eV": {"K_pv and La_s at 400 eV": 3.594, "K_sv and La at 400 eV": 3.223, "K_sv_GW and La_GW at 900 eV": 3.105}, "error_in_%": {"K_pv and La_s at 400 eV": 15.9, "K_sv and La at 400 eV": 4.0, "K_sv_GW and La_GW at 900 eV": 0.2}}]}, "notes_on_the_results": {"doubts": ["At 0.4 Å a coupled-cluster amplitude is over 0.25, so one determinant describes the pair poorly, and MP2 and CCSD(T) are less sure there."]}, "run_times": ["a free atom's levels in PySCF, in r²SCAN and then Hartree–Fock, to choose its frozen core, 2 runs (1 atoms): 3 to 38 s each on 16 vCPUs (AMD EPYC).", "all-electron runs of a free atom in PySCF: a search of its configurations in r²SCAN, and then LDA, PBE0, ωB97M-V, Hartree–Fock, MP2 and CCSD(T), 2 runs (1 atoms): 12 to 257 s each on 16 vCPUs (AMD EPYC).", "all-electron runs of the pair at each distance in PySCF: a search of its configurations in r²SCAN, and then LDA, PBE0, ωB97M-V, Hartree–Fock, MP2 and CCSD(T) (2 atoms): 9,614 s on 32 vCPUs (Intel Xeon).", "a search of the pair's configurations, in all-electron Hartree–Fock in PySCF (2 atoms): 8,240 s on 16 vCPUs (AMD EPYC).", "all-electron runs of a free atom in PySCF, from each high-spin filling of its s and d orbitals: r²SCAN, LDA, PBE0, ωB97M-V, Hartree–Fock, MP2 and CCSD(T) (1 atoms): 652 s on 16 vCPUs (Intel Xeon).", "all-electron r²SCAN single points without spin in PySCF, of the pair and its atoms (2 atoms): 115 s on 16 vCPUs (AMD EPYC)."]}